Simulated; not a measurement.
{"material": "amorphous Hf₀.₅Sc₀.₅O₁.₅N₀.₁₇ on monolayer MoTe₂", "family": "amorphous insulators on monolayer channels", "design": {"channel": "MoTe2", "host": "Hf", "guest": "Sc", "share": 0.5, "nitrogen": 0.1}, "what": "one periodic stack of amorphous Hf₀.₅Sc₀.₅O₁.₅N₀.₁₇ and monolayer MoTe₂, with two interfaces", "formula": "Hf27Mo12Sc27H8N9O85Te24", "method": "A stack is periodic, with one perfect trigonal prismatic sheet of 12 formula units between the two faces of a film of the insulator. The film was melted and quenched alone by the learned potential PET-MAD, with every mass set to 25 u, and four hydrogens on each face, which extra anions balance (two H₂O in an oxide). Restraints kept it within 21 Å, the anions apart, and each hydrogen on an anion near its face. That potential, with D3's dispersion, laid the sheet on the film and set the stack's height. Then r²SCAN+rVV10 relaxed its atoms for up to about eight steps at Γ, and r²SCAN at one other k-point lined up the sheet and the film's middle by the potentials at their atoms. The insulator's edges are medians over 6 cells of the glass alone, which PET-MAD quenched and r²SCAN relaxed. They are from PBE0 with 1/ε∞ of exact exchange, in one snapshot of PET-MAD's zero-point and 300 K vibrations. The sheet is cut from the 2H crystal, as r²SCAN+rVV10 relaxes that. Its edges are the free sheet's in HSE06, each moved as spin–orbit coupling moves r²SCAN's. The code is our DFT code, but for the crystal, the spin–orbit shifts and the glass's ε∞, which are VASP's.", "check_against_measurements": {"summary": "This method failed its check, against 20 barriers for holes by photoemission on MoS₂ and WS₂ of one or more layers. A change of insulator was 1.31 eV off (root mean square), where 0.5 was allowed and predicting no change gives 1.28. The values were 1.0 eV off, and the worst, one each of TiO₂ and ZnO, 2.5 eV. Three changes of channel on silica were 0.95 eV off, against 0.57. Six conduction edges by internal photoemission were from 0.4 eV too low to 1.4 eV too high. These figures are from before hydrogen was tethered to the anions in the melt. The channel's gap, which the barrier for electrons subtracts, is unchecked, as are the density, the permittivity and the bonds.", "properties": {}}, "caveats": ["The barriers rest on the dipoles of the film's faces, which the potential and the assumed amount of hydrogen set, and the standard errors leave that out. The potential feels no long-range field, and nothing keeps a film unpolarised. So a stack's barriers are for the film's middle, between faces whose own can differ by 2 eV. An insulator that is grown on a sheet may meet it quite differently, and its screening of the sheet's gap isn't included.", "A stack has a gap if r²SCAN gives it over 0.3 eV at its one k-point. The others are averaged in, and the mean is unsound if they are the majority.", "By our own rule, a cell is partly crystallised if its cations' strongest Bragg peak is over half a perfect crystal's. Glassy ones have 0.15 to 0.4 of it, and some lie between.", "The hybrid's gaps of these glasses can miss those of real films by about 2 eV either way. Silica's is 9.9 eV against a measured 8.9 (Afanas'ev and Stesmans, 2000).", "The quick quench leaves defects in some films, such as molecules of water, or silicon with under four anions."], "this_stack": {"electron_barrier_ev": 1.33, "hole_barrier_ev": 2.353, "r2scan_gap_at_one_k_point_ev": 1.526}, "mean_of_all_stacks": {"electron_barrier_ev": 1.89, "hole_barrier_ev": 1.794, "percent_with_a_gap": 100.0}, "partly_crystallised": false, "strongest_bragg_peak_of_the_cations": 0.298, "closest_pair_across_without_hydrogen": {"atoms": "Te–O", "angstrom": 3.06}, "hydrogens_on_no_anion": 0, "oxygens_with_two_or_more_hydrogens": 0, "quench_ps": 13.8, "structure_from_learned_potential": {"lattice_angstrom": [[12.271, 0.0, 0.0], [-6.135, 10.627, 0.0], [0.0, 0.0, 25.273]], "sites_fractional": [["Mo", 0.2009, 0.6904, 0.0686], ["Te", 0.8701, 0.3578, 0.9978], ["Te", 0.8662, 0.3557, 0.1398], ["Mo", 0.3674, 0.0241, 0.067], ["Te", 0.0334, 0.6893, 0.9976], ["Te", 0.0348, 0.6906, 0.1401], ["Mo", 0.2004, 0.1899, 0.069], ["Te", 0.8666, 0.8564, 0.9978], ["Te", 0.8675, 0.8566, 0.1402], ["Mo", 0.3666, 0.5228, 0.0698], ["Te", 0.0332, 0.19, 0.9984], ["Te", 0.0338, 0.1895, 0.1404], ["Mo", 0.5342, 0.8576, 0.0681], ["Te", 0.2006, 0.5226, 0.9985], ["Te", 0.2012, 0.5254, 0.1409], ["Mo", 0.5347, 0.358, 0.0679], ["Te", 0.1986, 0.0232, 0.9971], ["Te", 0.2012, 0.0224, 0.1388], ["Mo", 0.7012, 0.6904, 0.0692], ["Te", 0.3662, 0.3567, 0.998], ["Te", 0.3684, 0.356, 0.1401], ["Mo", 0.8668, 0.0226, 0.0692], ["Te", 0.5325, 0.6883, 0.9986], ["Te", 0.534, 0.6915, 0.1399], ["Mo", 0.7024, 0.1906, 0.0673], ["Te", 0.3668, 0.8558, 0.9967], ["Te", 0.3685, 0.8593, 0.1381], ["Mo", 0.8679, 0.5234, 0.0691], ["Te", 0.5353, 0.1916, 0.9964], ["Te", 0.5362, 0.1915, 0.1369], ["Mo", 0.033, 0.8562, 0.0686], ["Te", 0.702, 0.5241, 0.9977], ["Te", 0.7005, 0.523, 0.1399], ["Mo", 0.0347, 0.3574, 0.0698], ["Te", 0.7015, 0.0224, 0.9967], ["Te", 0.6995, 0.0238, 0.1392], ["O", 0.6156, 0.2686, 0.4211], ["O", 0.3821, 0.5619, 0.334], ["O", 0.032, 0.2503, 0.3844], ["Hf", 0.3807, 0.5204, 0.5372], ["O", 0.2465, 0.1824, 0.6618], ["Hf", 0.7414, 0.5681, 0.3598], ["O", 0.3135, 0.8373, 0.4849], ["O", 0.488, 0.4507, 0.5707], ["O", 0.9194, 0.9812, 0.7238], ["Sc", 0.5487, 0.415, 0.4538], ["O", 0.5734, 0.8112, 0.4214], ["N", 0.6931, 0.2063, 0.5646], ["O", 0.3892, 0.2198, 0.3102], ["O", 0.7439, 0.1614, 0.4565], ["O", 0.3327, 0.0877, 0.4037], ["Hf", 0.9148, 0.7353, 0.5848], ["Sc", 0.5008, 0.1873, 0.3581], ["O", 0.845, 0.4773, 0.3817], ["Sc", 0.7995, 0.0573, 0.7666], ["O", 0.6243, 0.135, 0.6695], ["O", 0.8226, 0.435, 0.8813], ["O", 0.3518, 0.644, 0.4892], ["O", 0.1661, 0.9183, 0.4626], ["O", 0.9448, 0.6163, 0.6299], ["O", 0.2713, 0.3076, 0.3653], ["O", 0.1274, 0.6039, 0.5486], ["O", 0.9124, 0.1776, 0.694], ["Hf", 0.1725, 0.6565, 0.743], ["O", 0.143, 0.5557, 0.3245], ["O", 0.5344, 0.9635, 0.5441], ["O", 0.4032, 0.0697, 0.2325], ["Sc", 0.41, 0.626, 0.411], ["O", 0.0262, 0.1003, 0.6252], ["O", 0.4478, 0.9067, 0.6354], ["Hf", 0.8608, 0.2712, 0.5163], ["N", 0.0816, 0.6468, 0.4412], ["O", 0.9435, 0.398, 0.4585], ["Sc", 0.1471, 0.0184, 0.6117], ["O", 0.284, 0.7831, 0.2568], ["O", 0.995, 0.8734, 0.652], ["O", 0.1842, 0.1279, 0.5483], ["N", 0.5198, 0.2592, 0.6242], ["O", 0.1681, 0.3597, 0.7138], ["Hf", 0.2988, 0.8931, 0.4094], ["Hf", 0.9389, 0.075, 0.4152], ["Hf", 0.6342, 0.6278, 0.6944], ["Hf", 0.7967, 0.188, 0.6307], ["Hf", 0.7093, 0.8344, 0.3309], ["O", 0.7906, 0.9621, 0.828], ["Sc", 0.1452, 0.5268, 0.4727], ["O", 0.8634, 0.249, 0.7817], ["Sc", 0.4929, 0.9709, 0.7146], ["O", 0.3586, 0.4777, 0.8123], ["O", 0.8786, 0.8787, 0.5722], ["Hf", 0.8499, 0.933, 0.6461], ["O", 0.8957, 0.795, 0.8058], ["O", 0.3592, 0.295, 0.4686], ["Sc", 0.4815, 0.8428, 0.485], ["O", 0.542, 0.7677, 0.8568], ["O", 0.6718, 0.6889, 0.3754], ["Sc", 0.1772, 0.4111, 0.3383], ["O", 0.3579, 0.7662, 0.3829], ["Sc", 0.8543, 0.5467, 0.7007], ["Hf", 0.9853, 0.3601, 0.719], ["Hf", 0.289, 0.9342, 0.2809], ["Sc", 0.6743, 0.7279, 0.4578], ["O", 0.6055, 0.3427, 0.5106], ["Hf", 0.3055, 0.1027, 0.7217], ["O", 0.1667, 0.8218, 0.3493], ["O", 0.2004, 0.3917, 0.5105], ["O", 0.6236, 0.8072, 0.5258], ["O", 0.4984, 0.9946, 0.4334], ["O", 0.7107, 0.6847, 0.8922], ["Sc", 0.0749, 0.1583, 0.701], ["O", 0.2832, 0.6932, 0.8128], ["Hf", 0.9824, 0.8346, 0.7384], ["Sc", 0.0413, 0.6293, 0.3596], ["Hf", 0.1403, 0.7586, 0.5101], ["O", 0.4113, 0.0969, 0.5281], ["Hf", 0.4112, 0.3434, 0.6338], ["N", 0.9681, 0.308, 0.5854], ["O", 0.8155, 0.6914, 0.7038], ["O", 0.7728, 0.002, 0.3668], ["O", 0.8332, 0.8359, 0.2839], ["Hf", 0.2883, 0.5326, 0.6581], ["O", 0.6585, 0.4699, 0.6697], ["O", 0.2249, 0.4793, 0.4141], ["O", 0.3464, 0.6366, 0.726], ["O", 0.1615, 0.9567, 0.7496], ["O", 0.6265, 0.5249, 0.2881], ["Sc", 0.8094, 0.9636, 0.5276], ["O", 0.666, 0.7757, 0.6504], ["O", 0.9116, 0.641, 0.297], ["O", 0.7373, 0.4046, 0.7572], ["O", 0.7301, 0.5702, 0.4449], ["O", 0.1357, 0.8436, 0.581], ["Hf", 0.7371, 0.7829, 0.8263], ["O", 0.2086, 0.1883, 0.7626], ["O", 0.4716, 0.1168, 0.7423], ["Hf", 0.6775, 0.4118, 0.5781], ["O", 0.8574, 0.4524, 0.544], ["O", 0.4203, 0.9874, 0.3384], ["O", 0.4955, 0.5552, 0.467], ["Hf", 0.5096, 0.0886, 0.5963], ["N", 0.7566, 0.0083, 0.6064], ["Sc", 0.9875, 0.848, 0.3143], ["Sc", 0.9817, 0.8552, 0.4393], ["N", 0.8466, 0.8982, 0.4582], ["O", 0.2612, 0.3868, 0.6064], ["O", 0.304, 0.0132, 0.648], ["Sc", 0.7816, 0.2857, 0.3967], ["N", 0.131, 0.5512, 0.6699], ["O", 0.7446, 0.5976, 0.5731], ["Sc", 0.8481, 0.3925, 0.8118], ["Sc", 0.2575, 0.8354, 0.6403], ["O", 0.1575, 0.9902, 0.2891], ["Hf", 0.4413, 0.6576, 0.795], ["Sc", 0.3325, 0.6953, 0.3091], ["O", 0.026, 0.6913, 0.7346], ["Sc", 0.4259, 0.4025, 0.3157], ["Hf", 0.276, 0.1127, 0.486], ["Hf", 0.9958, 0.4896, 0.6057], ["O", 0.9409, 0.1495, 0.5006], ["O", 0.258, 0.3772, 0.2692], ["Sc", 0.5722, 0.8485, 0.5981], ["O", 0.953, 0.7235, 0.5061], ["O", 0.0241, 0.4916, 0.7762], ["Hf", 0.5799, 0.9715, 0.3672], ["Hf", 0.6038, 0.2864, 0.703], ["Sc", 0.2085, 0.3089, 0.4391], ["N", 0.86, 0.376, 0.6692], ["Sc", 0.8846, 0.5431, 0.4656], ["O", 0.6609, 0.1552, 0.3452], ["O", 0.1258, 0.1195, 0.4418], ["N", 0.6047, 0.6735, 0.7671], ["Sc", 0.2144, 0.1215, 0.3533], ["O", 0.4004, 0.6431, 0.599], ["O", 0.0086, 0.9807, 0.3689], ["O", 0.2923, 0.8305, 0.7161], ["O", 0.5563, 0.8427, 0.3091], ["Hf", 0.3241, 0.3678, 0.7521], ["O", 0.4449, 0.3059, 0.7254], ["O", 0.4295, 0.4865, 0.6853], ["Sc", 0.5812, 0.1554, 0.4854], ["Sc", 0.0944, 0.2425, 0.5655], ["O", 0.5562, 0.4156, 0.3728], ["O", 0.6221, 0.955, 0.7472], ["O", 0.9197, 0.7289, 0.3819], ["H", 0.9009, 0.6042, 0.2623], ["H", 0.6603, 0.5678, 0.2551], ["H", 0.4082, 0.1474, 0.2445], ["H", 0.2181, 0.3197, 0.2403], ["H", 0.6345, 0.6631, 0.9111], ["H", 0.2598, 0.7059, 0.8475], ["H", 0.5664, 0.8536, 0.8645], ["H", 0.7918, 0.4879, 0.8947]]}, "structure_after_r2scan": {"lattice_angstrom": [[12.271, 0.0, 0.0], [-6.135, 10.627, 0.0], [0.0, 0.0, 25.273]], "sites_fractional": [["Mo", 0.2666, 0.7319, 0.0724], ["Te", 0.9329, 0.3972, 0.0007], ["Te", 0.9306, 0.3968, 0.1442], ["Mo", 0.431, 0.0636, 0.0711], ["Te", 0.0981, 0.729, 0.0009], ["Te", 0.098, 0.7321, 0.1425], ["Mo", 0.265, 0.2314, 0.0716], ["Te", 0.9284, 0.8961, 0.9996], ["Te", 0.9321, 0.8969, 0.1439], ["Mo", 0.4302, 0.5628, 0.0736], ["Te", 0.0971, 0.2314, 0.0015], ["Te", 0.0972, 0.2294, 0.1427], ["Mo", 0.5982, 0.899, 0.0724], ["Te", 0.2652, 0.5639, 0.0018], ["Te", 0.2649, 0.566, 0.1447], ["Mo", 0.5985, 0.3979, 0.0722], ["Te", 0.2638, 0.0644, 0.0], ["Te", 0.2616, 0.0618, 0.1409], ["Mo", 0.7666, 0.7311, 0.0727], ["Te", 0.432, 0.3989, 0.0011], ["Te", 0.4314, 0.3956, 0.144], ["Mo", 0.9299, 0.0615, 0.072], ["Te", 0.5975, 0.7303, 0.0034], ["Te", 0.5987, 0.7315, 0.1439], ["Mo", 0.7662, 0.2315, 0.0719], ["Te", 0.4319, 0.8972, 0.0004], ["Te", 0.4328, 0.8997, 0.143], ["Mo", 0.9312, 0.5621, 0.0722], ["Te", 0.5991, 0.2318, 0.0006], ["Te", 0.5976, 0.2297, 0.1427], ["Mo", 0.0947, 0.8965, 0.0705], ["Te", 0.766, 0.5645, 0.0013], ["Te", 0.7653, 0.5635, 0.1436], ["Mo", 0.098, 0.3988, 0.0731], ["Te", 0.7647, 0.0641, 0.0007], ["Te", 0.7649, 0.0645, 0.1436], ["O", 0.6009, 0.2631, 0.422], ["O", 0.3702, 0.5557, 0.3326], ["O", 0.0236, 0.2443, 0.3827], ["Hf", 0.3654, 0.5118, 0.5365], ["O", 0.232, 0.172, 0.6611], ["Hf", 0.7278, 0.5628, 0.3573], ["O", 0.3008, 0.8304, 0.4837], ["O", 0.471, 0.4428, 0.5711], ["O", 0.903, 0.9702, 0.7227], ["Sc", 0.5364, 0.404, 0.4517], ["O", 0.563, 0.8017, 0.42], ["N", 0.6776, 0.2001, 0.5639], ["O", 0.3741, 0.2149, 0.3078], ["O", 0.7284, 0.1562, 0.4552], ["O", 0.3184, 0.083, 0.4019], ["Hf", 0.8984, 0.725, 0.5833], ["Sc", 0.4885, 0.1889, 0.3569], ["O", 0.8315, 0.472, 0.3809], ["Sc", 0.7849, 0.0438, 0.7661], ["O", 0.606, 0.1216, 0.6677], ["O", 0.8022, 0.409, 0.8828], ["O", 0.3389, 0.6367, 0.488], ["O", 0.1532, 0.9114, 0.4616], ["O", 0.9293, 0.6057, 0.6285], ["O", 0.2625, 0.3037, 0.3645], ["O", 0.1134, 0.5963, 0.5472], ["O", 0.8973, 0.1671, 0.6923], ["Hf", 0.1546, 0.6448, 0.7428], ["O", 0.131, 0.5499, 0.3242], ["O", 0.522, 0.9561, 0.5428], ["O", 0.4158, 0.0716, 0.2375], ["Sc", 0.3999, 0.6185, 0.4096], ["O", 0.0118, 0.09, 0.6245], ["O", 0.4289, 0.8927, 0.6338], ["Hf", 0.8475, 0.2635, 0.5145], ["N", 0.0691, 0.6412, 0.4399], ["O", 0.9309, 0.3906, 0.4568], ["Sc", 0.1323, 0.0089, 0.6112], ["O", 0.2778, 0.782, 0.2561], ["O", 0.9775, 0.8626, 0.6506], ["O", 0.1729, 0.1207, 0.5486], ["N", 0.5064, 0.2489, 0.6236], ["O", 0.1517, 0.3486, 0.713], ["Hf", 0.2852, 0.8849, 0.4077], ["Hf", 0.9272, 0.0708, 0.4145], ["Hf", 0.6168, 0.6174, 0.6926], ["Hf", 0.7793, 0.1779, 0.6293], ["Hf", 0.6894, 0.8254, 0.3397], ["O", 0.7725, 0.9474, 0.8273], ["Sc", 0.1334, 0.5207, 0.4702], ["O", 0.8479, 0.2366, 0.7799], ["Sc", 0.4768, 0.9591, 0.7132], ["O", 0.3428, 0.465, 0.8118], ["O", 0.8621, 0.8686, 0.5702], ["Hf", 0.8339, 0.9233, 0.6443], ["O", 0.8765, 0.7809, 0.8044], ["O", 0.3471, 0.2864, 0.4672], ["Sc", 0.4685, 0.8349, 0.4828], ["O", 0.5254, 0.7517, 0.8552], ["O", 0.644, 0.6671, 0.3777], ["Sc", 0.1646, 0.4041, 0.3368], ["O", 0.3416, 0.7554, 0.3836], ["Sc", 0.8372, 0.536, 0.6995], ["Hf", 0.9682, 0.349, 0.7175], ["Hf", 0.2812, 0.9321, 0.279], ["Sc", 0.6598, 0.7114, 0.4594], ["O", 0.5874, 0.333, 0.5111], ["Hf", 0.2908, 0.0926, 0.721], ["O", 0.1542, 0.8155, 0.3477], ["O", 0.1861, 0.3834, 0.5092], ["O", 0.6078, 0.7963, 0.5248], ["O", 0.4864, 0.9872, 0.4326], ["O", 0.6844, 0.6583, 0.889], ["Sc", 0.0598, 0.1476, 0.7005], ["O", 0.2645, 0.6798, 0.8127], ["Hf", 0.9634, 0.8231, 0.7372], ["Sc", 0.0293, 0.6235, 0.358], ["Hf", 0.1288, 0.7531, 0.5092], ["O", 0.3953, 0.0874, 0.5272], ["Hf", 0.3973, 0.3329, 0.6326], ["N", 0.9528, 0.2979, 0.5839], ["O", 0.798, 0.681, 0.7019], ["O", 0.7596, 0.0034, 0.3685], ["O", 0.8087, 0.8198, 0.292], ["Hf", 0.271, 0.5207, 0.6573], ["O", 0.6403, 0.4585, 0.6694], ["O", 0.2139, 0.4724, 0.4126], ["O", 0.3275, 0.6236, 0.7257], ["O", 0.1425, 0.9473, 0.7462], ["O", 0.6136, 0.5199, 0.2864], ["Sc", 0.792, 0.9535, 0.5257], ["O", 0.6507, 0.7671, 0.6491], ["O", 0.8962, 0.6341, 0.2963], ["O", 0.7232, 0.3924, 0.7562], ["O", 0.7161, 0.5612, 0.4448], ["O", 0.1214, 0.8347, 0.5807], ["Hf", 0.7174, 0.7675, 0.8262], ["O", 0.1945, 0.1786, 0.7612], ["O", 0.4558, 0.1046, 0.7417], ["Hf", 0.6653, 0.3962, 0.5776], ["O", 0.8455, 0.4428, 0.5413], ["O", 0.4069, 0.9818, 0.339], ["O", 0.4791, 0.5433, 0.4669], ["Hf", 0.4892, 0.075, 0.5953], ["N", 0.7417, 0.9989, 0.6039], ["Sc", 0.9732, 0.8418, 0.3136], ["Sc", 0.9695, 0.8497, 0.4379], ["N", 0.8284, 0.8875, 0.4547], ["O", 0.2432, 0.3756, 0.6057], ["O", 0.2921, 0.0045, 0.6469], ["Sc", 0.7674, 0.283, 0.396], ["N", 0.1135, 0.5401, 0.6694], ["O", 0.7309, 0.5843, 0.5721], ["Sc", 0.8311, 0.3776, 0.8117], ["Sc", 0.2401, 0.8235, 0.6405], ["O", 0.1454, 0.9826, 0.2871], ["Hf", 0.4226, 0.6439, 0.7942], ["Sc", 0.3212, 0.6909, 0.3086], ["O", 0.0098, 0.6817, 0.7325], ["Sc", 0.4137, 0.3994, 0.3131], ["Hf", 0.2605, 0.1047, 0.4845], ["Hf", 0.9824, 0.4816, 0.6039], ["O", 0.9236, 0.1391, 0.4984], ["O", 0.2466, 0.3716, 0.2683], ["Sc", 0.5555, 0.8368, 0.5969], ["O", 0.9404, 0.7168, 0.505], ["O", 0.0045, 0.4802, 0.7748], ["Hf", 0.5704, 0.9762, 0.3655], ["Hf", 0.5881, 0.2747, 0.7026], ["Sc", 0.1981, 0.3031, 0.4375], ["N", 0.8416, 0.3649, 0.6675], ["Sc", 0.8719, 0.5375, 0.4643], ["O", 0.6471, 0.1578, 0.3432], ["O", 0.111, 0.1135, 0.4435], ["N", 0.5874, 0.6628, 0.7653], ["Sc", 0.2031, 0.1169, 0.3501], ["O", 0.3849, 0.6329, 0.5989], ["O", 0.0, 0.9764, 0.3688], ["O", 0.2761, 0.8199, 0.7159], ["O", 0.5444, 0.839, 0.3116], ["Hf", 0.3099, 0.3577, 0.7511], ["O", 0.4304, 0.295, 0.7245], ["O", 0.4128, 0.4755, 0.6844], ["Sc", 0.5657, 0.1467, 0.4853], ["Sc", 0.0805, 0.2336, 0.5645], ["O", 0.5442, 0.402, 0.3698], ["O", 0.6093, 0.9444, 0.7432], ["O", 0.905, 0.7223, 0.3814], ["H", 0.8816, 0.5994, 0.261], ["H", 0.6468, 0.5724, 0.2554], ["H", 0.4169, 0.1496, 0.2453], ["H", 0.207, 0.312, 0.2399], ["H", 0.6037, 0.6194, 0.9064], ["H", 0.2426, 0.6925, 0.8478], ["H", 0.5438, 0.8284, 0.8727], ["H", 0.7744, 0.4639, 0.8969]]}, "definitions": "The barrier for holes is the channel's valence edge less the insulator's, and that for electrons is the insulator's conduction edge less the channel's. By our own rule, the glass's valence edge passes over one filled level for every 20 anions, which in oxides usually puts it 0.2 to 0.7 eV under the highest, and with nitrogen can put it further. Its conduction edge passes over up to as many empty levels that are spread over fewer than ten atoms.", "run_times": ["r²SCAN and HSE06 on the channel in our DFT code, 2 runs (3 to 12 atoms): 17 to 235 s each on 16 vCPUs (AMD EPYC, Intel Xeon).", "melt, quench and vibrations of the glass with PET-MAD, 6 runs (101 atoms): 1,598 to 2,360 s each on 4 vCPUs (AMD EPYC).", "r²SCAN relaxation of the glass in our DFT code, 6 runs (101 atoms): 128 to 354 s each on 16 vCPUs (AMD EPYC, Intel Xeon).", "levels of the glass in our DFT code, once with HSE06 and twice with dielectric-dependent PBE0, 6 runs (101 atoms): 364 to 923 s each on 16 vCPUs (AMD EPYC, Intel Xeon).", "melt and quench of the film with PET-MAD, 16 runs (156 atoms): 2,751 to 3,419 s each on 4 vCPUs (AMD EPYC).", "relaxation of the sheet on the film with PET-MAD and D3, 16 runs (192 atoms): 539 to 906 s each on 4 vCPUs (AMD EPYC).", "r²SCAN+rVV10 relaxation of the stack in our DFT code, 16 runs (192 atoms): 168 to 335 s each on 16 vCPUs (AMD EPYC, Intel Xeon)."]}